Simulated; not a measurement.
{"formula": "TaB", "space_group": "Cmcm", "property": "core-level shift in X-ray photoemission", "of": {"line": "B 1s", "reference": "ZrB₂, in space group 191"}, "method": {"name": "r²SCAN without spin–orbit coupling, with a core electron lifted to the Fermi level on one atom in a supercell of 48 atoms, and the valence electrons relaxed (ΔSCF). Our own script subtracts the reference crystal's result", "program": "VASP 6.6.1", "known_error": "In our tests on 43 lines of metals it missed the measured shifts by 0.3 eV on average, and Pd's and Pt's in intermetallics were about 0.6 too high."}, "notes": ["A positive shift is a higher binding energy than the reference's. The initial-state part is from the level's depth in the ground state, and the screening part is positive where the hole is screened less well than in the reference. Satellites, vibrations and surfaces are left out.", "The level's depth is from the crystal's own cell, and the screening part from two runs of the supercell with the same settings, with the hole and without. There the hole's atom is a species of its own, and the others may have softer PAW files.", "The reference was calculated at its measured structure."], "values": {"binding_energy_from_the_fermi_level_eV": 188.1, "binding_energy_shift_eV": 0.2, "initial_state_part_eV": 0.32, "screening_part_eV": -0.11, "counted_from": "the Fermi level", "reference_counted_from": "the Fermi level"}, "structure": {"cell": {"a": 3.279, "b": 8.683, "c": 3.155}, "sites": [["Ta", "4c", 0, 0.1455, 0.25], ["B", "4c", 0, 0.44, 0.25]], "relaxed_in": "r²SCAN", "starting_structure": "a measured one from the Crystallography Open Database"}, "ground_state": {"method": "r²SCAN", "program": "our DFT code", "energy_above_hull_meV_per_atom": 0, "magnetic_order": "none"}, "run_times": {"this_property": ["VASP, r²SCAN ground state with its core levels, 2 runs: 29 s (3 atoms, 8,379 k-points) and 38 s (4 atoms, 4,480 k-points) on 16 vCPUs.", "VASP, r²SCAN ΔSCF core-level binding energy from a ground state and a core-hole run, 2 runs (48 k-points): 2.8 min (48 atoms) and 12 min (81 atoms) on 16 vCPUs (AMD EPYC).", "Together these used 4.4 vCPU-hours.", "Its runs, timed or not, include those on its reference."]}}